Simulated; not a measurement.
{"formula": "FeCo5Ga4", "space_group": "P4/mmm", "property": "phonon-limited electrical resistivity", "method": {"name": "Harmonic phonons and their coupling to each spin's electrons by linear response in PBEsol, without spin–orbit coupling, and then the Boltzmann equation with the spins held in the ground state's order, whose result our own script scales to the converged plasma energies", "program": "dft", "known_error": "It leaves out magnons and disorder of the spins, and in our tests it gave 0.24 to 0.79 times the measured resistivities of seven magnets that are ordered at 300 K, and Fe's current a polarisation of 21%, against 77% measured in a film (arXiv:2412.20531)."}, "notes": ["The mesh of phonons stands for a supercell 11 Å wide.", "The resistivity that is given without an axis is the inverse of the conductivity's mean over directions, any mean free path is a mean too, and each plasma energy a root mean square.", "Magnons and disorder of the spins are left out. They add to the resistivity and mix the two spins' currents, the more so the nearer the ordering temperature is, which isn't calculated here.", "A magnet's phonons are interpolated plainly, with no correction from the mesh for the Fermi surface, which can put λ a fifth or more off.", "These numbers are for spins that are held in order, which can itself make directions differ. If the real crystal orders only below 300 K, or not at all, then at 300 K its current isn't polarised, and any disordered moments may scatter more than the phonons do.", "It's in PBEsol since we don't run r²SCAN's linear response on magnets.", "The remaining notes are on the crystal's structure and ground state.", "r²SCAN puts the magnetic metals Cr, Fe and Co too low in energy beside many of their compounds, so one that has been made can seem unstable, most of all where that element is among its competing phases.", "r²SCAN can give a metal moments that are too large, or that the real one lacks, and can choose the wrong order."], "caution": "Some of these results are doubtful; see the notes after them.", "values": {"resistivity_300K_microohm_cm": 13, "resistivity_by_axis_300K_microohm_cm": {"a": 12, "c": 18}, "current_weighted_mean_free_path_300K_nm": 19, "currents_spin_polarisation_towards_the_majority_percent": 38, "largest_size_of_that_polarisation_along_any_direction_percent": 72, "carriers_by_spin": {"majority": {"plasma_energy_eV": 3.2, "states_at_fermi_level_per_eV_per_atom": 0.25, "electron_phonon_coupling_lambda": 0.21, "transport_electron_phonon_coupling": 0.19}, "minority": {"plasma_energy_eV": 1.5, "states_at_fermi_level_per_eV_per_atom": 0.17, "electron_phonon_coupling_lambda": 0.11, "transport_electron_phonon_coupling": 0.089}}}, "structure": {"cell": {"a": 2.885, "c": 13.982}, "sites": [["Fe", "1a", 0, 0, 0], ["Co", "1d", 0.5, 0.5, 0.5], ["Co", "2h", 0.5, 0.5, 0.0969], ["Co", "2h", 0.5, 0.5, 0.2996], ["Ga", "2g", 0, 0, 0.1991], ["Ga", "2g", 0, 0, 0.3999]], "relaxed_in": "r²SCAN", "starting_structure": "a calculated one from the Alexandria database"}, "ground_state": {"method": "r²SCAN", "program": "dft", "energy_above_hull_meV_per_atom": 14, "magnetic_order": "ferrimagnetic"}, "notes_on_the_results": {"notes": ["The values aren't for the structure given, but for the one to which it relaxes again in PBEsol, where its volume is 2.1% smaller and its cell's proportions change by 3%. The moments within its atoms' spheres are 32% below the ground state's, and its net moment is 5.42 μB per formula unit, against the ground state's 5.04.", "The current is shared between the spins by Ziman's formula, as if only phonons scattered, and no collision flipped a spin. Its polarisation is then +38% in the mean over directions, and runs from +27% to +72% with the direction.", "Any mean free path isn't scaled to the converged plasma energies, and its convergence wasn't checked. With an eighth of the points on the mesh for the Fermi surface, the resistivity differs by up to 3%. For any spin that carries much of the current, the full mesh's density of states is within 3% of the converged one. The phonons' own mesh wasn't refined. At q = (0, 0, 0.5), q = (0.5, 0, 0.5) and q = (0.5, 0.5, 0.5) in the reciprocal axes of the cell that is given, where a distortion would double the primitive cell, the phonons are merely interpolated, so an instability there could be missed."]}, "run_times": {"this_property": ["PBEsol single point, 2 runs (10 atoms, spin-polarised): 8 s (72 k-points) and 27 s (864 k-points) on 4 vCPUs (AMD EPYC).", "PBEsol relaxation (10 atoms, 324 k-points, spin-polarised, 10 steps): 30 s on 16 vCPUs (AMD EPYC).", "PBEsol DFPT electron–phonon coupling with its ground state and Boltzmann resistivity (10 atoms, 432 k-points, 16-point q-mesh, 8,192-point fine k- and q-mesh, spin-polarised): 43 min on 60 vCPUs (Intel Xeon).", "Together these used 44 vCPU-hours."]}}